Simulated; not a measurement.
{"formula": "BaPd2Bi2", "space_group": "I4/mmm", "property": "optical response and colour of a metal", "method": {"name": "r²SCAN+rVV10", "program": "dft", "known_error": "In our tests on 21 metals, its reflectance near 633 nm missed the measured one by 4 percentage points in the median, but by 19 to 28 in copper, TiN and AuAl₂, and in an earlier test by 38 in VN."}, "notes": ["The spectrum is that of independent particles, without local fields or spin–orbit coupling. The free electrons' damping isn't calculated, but taken as 0.1 eV. The transitions between bands are smeared by 0.1 eV, and their lifetimes, which would smooth peaks and dips, are left out.", "A reflectance is a flat surface's at normal incidence, and the colour is that of its mirror reflection in daylight. They and ε are means over polarisations. The film is free-standing and has that mean ε, and the sunlight is AM1.5G. The sphere is far smaller than the wavelength, and a value for a range is a mean over photon energy.", "The lowest plasmon is taken as the first energy at which ε₁ rises through zero with an ε₂ under 2, or under 5 if that zero is sharp. The strongest peak of energy loss can lie far higher. Over 8 eV ε₁ often grazes zero, so the plasmon can be many eV wide, and another zero could have counted. Its energy hasn't been tested against measurement."], "caution": "The crystal's structure or ground state is in some doubt; see the notes after the results.", "structure": {"cell": {"a": 4.853, "c": 11.356}, "sites": [["Ba", "2a", 0, 0, 0], ["Pd", "4d", 0, 0.5, 0.25], ["Bi", "4e", 0, 0, 0.3622]], "relaxed_in": "r²SCAN+rVV10", "starting_structure": "a calculated one from the Alexandria database"}, "values": {"unscreened_plasma_energy_of_free_electrons_eV": 4.4, "least_unscreened_plasma_energy_over_polarisations_eV": 4.34, "polarisation_of_plasmon_and_onset": "none, as they are those of the mean ε", "lowest_plasmon_eV": 11.24, "interband_onset_eV": null, "reflectance_percent": {"450 nm": 40, "550 nm": 52, "633 nm": 51, "650 nm": 52}, "permittivity_at_633_nm": {"ε1": -1.8, "ε2": 13}, "interband_ε2": {"0.5 eV": 13, "0.75 eV": 21, "1 eV": 12, "1.25 eV": 15, "1.5 eV": 17, "2 eV": 11, "3 eV": 7.6, "5 eV": 8.8}, "plasmonic_quality_−ε1/ε2_at_633_nm": 0.14, "colour_CIELAB": {"L*": 77, "a*": -7, "b*": 10, "C*": 12}, "sunlight_absorbed_by_an_opaque_piece_percent": 49, "daylight_through_a_10_nm_film_percent": 36, "width_of_hyperbolic_range_eV": 0.0, "absorption_of_a_small_sphere_in_water_um2_per_um3": {"400 to 700 nm": 24, "700 to 1350 nm": 7.9}, "mean_interband_ε2_from_800_to_2500_nm": 16}, "ground_state": {"method": "r²SCAN+rVV10", "program": "dft", "energy_above_hull_meV_per_atom": 40, "magnetic_order": "none"}, "notes_on_the_results": {"notes": ["The free electrons' plasma energy is 4.40 eV (4.3 across c and 4.5 along c). The mean ε₁ first rises through zero at 1.15 eV, but with an ε₂ of 14 that is too damped to count as a plasmon. The lowest zero that is sharp, or has little loss, is the plasmon at 11.24 eV.", "Up to 8 eV, the mean ε₂ of the transitions between bands has local peaks of 22 at 0.7 eV, 17 at 1.6 eV and 9.3 at 4.9 eV. It is already over 1 at 0.3 eV, the lowest energy that is looked at, so no onset is given. A clear window, in which it stays under 1 just above the plasmon, is looked for only where the plasmon lies under 5 eV.", "At 633 nm, by axis, ε is 3.3 + 12i across c and −12 + 13i along c. Depending on the polarisation, it reflects 41% across c and 69% along c, a contrast of 28 points.", "Between 0.5 and 5 eV, a small sphere of it in water absorbs with its most prominent peak at 2.60 eV, where its cross-section for each volume is 38 μm² per μm³ and ε is −2.7 + 3.6i for the polarisation that absorbs most. By 5 eV that cross-section has risen further, to 54. The sphere's plasmon needs ε₁ near −3.5 and a small ε₂.", "From 1.08 eV to 2.87 eV, ε₁ is negative for one polarisation and positive for another, and that is the widest of several such stretches. But to count as hyperbolic it has to be larger in size than ε₂ in both, and no such range is 0.05 eV wide. Within that stretch it comes nearest at 2.12 eV, where ε is 6.8 + 12i across c and −10 + 8.3i along c.", "The remaining notes are on the crystal's structure and ground state.", "The crystal lies 40 meV per atom above another structure of this formula, one from the Materials Project in space group P2_1/m."]}, "run_times": {"this_property": ["r²SCAN+rVV10 single point with independent-particle optics (5 atoms, 512 k-points, 92 bands, k·p interpolation between the k-points): 58 s on 4 vCPUs (AMD EPYC)."]}}